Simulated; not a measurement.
{"formula": "Ba3Rh4Ga4", "space_group": "I-43m", "property": "orbital make-up of the electronic states", "method": {"name": "r²SCAN, with Löwdin's projections of the states", "program": "our DFT code", "known_error": "In our tests on 61 crystals, our DFT code and VASP agreed within 0.05 eV on a centre and 1 point on a share nine times in ten, but another choice of orbitals often changes a share by 10 to 60% of itself, and typically moves a centre by 0.1 eV, or by 0.3 for an early metal's d and 0.7 for a metal's p."}, "notes": ["Our DFT code projects the states on free atoms' orbitals, made orthogonal by Löwdin's method, and our own script averages over energy, so counts and shares are approximate.", "A shell's centre is the mean energy of the middle 80% of its filled states, over all its element's atoms, and its marks are the means around their 10% and 90% points. Its count includes its share of the bonds, so a formally empty shell has one too.", "Energies are from the Fermi level, and states are counted down to −12 eV, or −17 for Ba 5p, Ga 4s and Ga 4p. A shell may have gaps between its marks, so its centre is a mean and needn't be a level. Weight in a distant band can pull a mark far out, and the centre too.", "Densities of states are of both spins, and are converged to about 5%, except beside narrow peaks and in dips. Those at the Fermi level are averaged over about 0.1 eV, so beside a steep edge they take in its tail.", "The rest of the states lies in shells that aren't named, such as most elements' outer s, or in no orbital, as between the atoms. Most metals' empty p shells aren't projected on, so their neighbours' counts and shares take in part of that weight.", "The empty d shell of Ba is projected on for the shares, and not for the counts.", "The d shell of Ba is wide enough to take in part of the neighbours' states, so its weight at the Fermi level can be too high.", "These states are calculated without spin–orbit coupling, which would split Ba 5p."], "structure": {"cell": {"a": 7.895}, "sites": [["Ba", "6b", 0, 0.5, 0.5], ["Rh", "8c", 0.1288, 0.1288, 0.1288], ["Ga", "8c", 0.3117, 0.3117, 0.3117]], "relaxed_in": "r²SCAN", "starting_structure": "a calculated one from the Alexandria database"}, "values": {"filled_shells": {"Ba 5p": {"electrons_per_atom": 5.9, "centre_eV": -13.61, "lower_mark_eV": -14.0, "upper_mark_eV": -12.5}, "Rh 4d": {"electrons_per_atom": 8.5, "centre_eV": -2.21, "lower_mark_eV": -3.9, "upper_mark_eV": -1.1}, "Ga 4s": {"electrons_per_atom": 1.4, "centre_eV": -6.29, "lower_mark_eV": -7.3, "upper_mark_eV": -2.5}, "Ga 4p": {"electrons_per_atom": 2.3, "centre_eV": -2.31, "lower_mark_eV": -6.3, "upper_mark_eV": -0.3}}, "states_at_the_fermi_level_per_eV_per_atom": 0.77, "mean_states_per_eV_per_atom_in_ranges_from_the_fermi_level": {"−1.5 to 0 eV": 0.81, "−0.3 to 0 eV": 0.87, "0 to 0.3 eV": 0.5, "0 to 1.5 eV": 0.52}, "shares_at_the_fermi_level_percent": {"Rh 4d": 38, "Ga 4p": 28, "Ba 5d": 20, "Ga 4s": 5, "the rest": 9}, "states_at_the_fermi_level_per_eV_per_atom_of_its_element": {"Ba 5d": 0.55, "Rh 4d": 0.81, "Ga 4s": 0.11, "Ga 4p": 0.58}}, "ground_state": {"method": "r²SCAN", "program": "our DFT code", "energy_above_hull_meV_per_atom": 71, "magnetic_order": "none"}, "notes_on_the_results": {"notes": ["Within 1.5 eV of the Fermi level the density of states, per eV and atom and averaged over about 0.1 eV, is highest (2.02) at −1.25 eV. It stays above half of that from −1.78 to −1.02 eV, which reaches beyond those 1.5 eV. Within 1.5 eV of the Fermi level it is lowest (0.080) at −0.80 eV."]}, "run_times": {"this_property": ["Our DFT code, r²SCAN single point with density of states, 2 runs (11 atoms, 7×7×7 k-mesh, 12×12×12 k-mesh for the density of states): 23 to 26 s each on 16 vCPUs (AMD EPYC).", "Of these, the runs added for the analysis of the shells (methods run: r²SCAN) used 6.9 vCPU-minutes.", "Of these, the runs added for the analysis of the Fermi level (methods run: r²SCAN) used 6.1 vCPU-minutes.", "A calculation may also rest on runs that weren't added for it."]}}